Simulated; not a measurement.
{"formula": "SrC2", "space_group": "C2/c", "property": "infrared spectrum", "method": {"name": "r²SCAN, from the harmonic vibrations at Γ and the Born charges", "program": "dft", "known_error": "In our tests of r²SCAN on 200 measured infrared and Raman lines of 41 crystals, half of the frequencies were within 1.6% and nine in ten within 7%, soft ones worst, but no intensity was compared with a measurement."}, "notes": ["By symmetry, the optical modes are 4Ag + 5Bg, seen in Raman spectra alone; and 3Au + 3Bu, seen in infrared spectra alone.", "The lines are at their harmonic, transverse frequencies. Stability away from Γ wasn't calculated. Only some are described one by one, mostly the strongest. Intensities are areas, averaged over directions and for a mole of the formula as it's written. A relative one has the largest as 100, and is null where symmetry forbids the line. Brackets give the direction of the field that is absorbed. Only the main shares of the kinetic energy are given. A line with no motion named may still stretch bonds.", "The remaining notes are on the crystal's structure and ground state.", "The gap in r²SCAN is typically 20 to 30% too narrow, by our tests."], "values": {"infrared_active_lines": 6, "strongest_line_cm-1": 210, "its_intensity_km_per_mol": 280, "total_intensity_km_per_mol": 832, "highest_polar_longitudinal_frequency_cm-1": 355, "lines": [{"frequency_cm-1": 64, "symmetry": "Bg", "relative_intensity": null, "raman_active": true, "kinetic_energy": "Sr 84%, C 16%"}, {"frequency_cm-1": 203, "symmetry": "Bu (⊥ b)", "relative_intensity": 58, "raman_active": false, "kinetic_energy": "C 87%", "motion": "shifts C₂ groups"}, {"frequency_cm-1": 210, "symmetry": "Bu (⊥ b)", "relative_intensity": 100, "raman_active": false, "kinetic_energy": "C 79%, Sr 21%", "motion": "shifts C₂ groups"}, {"frequency_cm-1": 214, "symmetry": "Au (∥ b)", "relative_intensity": 59, "raman_active": false, "kinetic_energy": "C 88%", "motion": "shifts C₂ groups"}, {"frequency_cm-1": 245, "symmetry": "Au (∥ b)", "relative_intensity": 39, "raman_active": false, "kinetic_energy": "C 91%", "motion": "shifts C₂ groups"}, {"frequency_cm-1": 247, "symmetry": "Bu (⊥ b)", "relative_intensity": 40, "raman_active": false, "kinetic_energy": "C 91%", "motion": "shifts C₂ groups"}, {"frequency_cm-1": 1916, "symmetry": "Bg", "relative_intensity": null, "raman_active": true, "kinetic_energy": "C 100%", "motion": "stretches C–C"}], "all_absorbing_lines_cm-1": [203, 210, 214, 245, 247, 306], "their_relative_intensities": [58, 100, 59, 39, 40, 0]}, "structure": {"cell": {"a": 7.04, "b": 4.455, "c": 7.717, "beta": 107.29}, "sites": [["Sr", "4e", 0, 0.1796, 0.25], ["C", "8f", 0.2218, 0.3543, 0.9439]], "relaxed_in": "r²SCAN", "starting_structure": "a calculated one from the Materials Project"}, "ground_state": {"method": "r²SCAN", "program": "dft", "energy_above_hull_meV_per_atom": 0, "magnetic_order": "none"}, "notes_on_the_results": {"notes": ["The Born charges, as means over directions and each element's atoms, are 2.31 for Sr and −1.16 for C."]}, "run_times": {"this_property": ["r²SCAN DFPT Γ-point phonons, permittivity and Born charges with their ground state (6 atoms, 144 k-points, 192-point k-mesh for the field's response in a reduced basis): 51 s on 16 vCPUs (AMD EPYC)."]}}